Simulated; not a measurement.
{"formula": "Ti4MoBi", "space_group": "C2/m", "property": "electric field gradients and quadrupole couplings", "method": {"name": "r²SCAN", "program": "dft", "known_error": "In our tests on 74 crystals, 83 quadrupole couplings of various elements lay typically 10% from the measured ones, and within 25% four times in five, though small ones can be far off."}, "notes": ["The gradients are for atoms at rest. Vzz is the tensor's principal value of largest size. A coupling is the size of eQVzz/h, for the isotope's tabulated quadrupole moment Q (Stone, IAEA, INDC(NDS)-0833, 2021, and for Bi arXiv:2503.19488). A site's number counts its element's sites in the structure's order. The gradients are calculated with harder PAW data than usual, which can change the gradients at elements other than Bi by about a tenth.", "Spin–orbit coupling is left out, which can move the gradients at and beside Bi. In our tests it moved some heavy elements' by next to nothing, and Bi's in Bi₂Se₃ by over half."], "caution": "Some of these results are doubtful; see the notes after them.", "structure": {"cell": {"a": 10.214, "b": 3.462, "c": 6.36, "beta": 108.72}, "sites": [["Ti", "4i", 0.3337, 0, 0.6915], ["Ti", "4i", 0.3372, 0, 0.1481], ["Mo", "2a", 0, 0, 0], ["Bi", "2c", 0, 0, 0.5]], "relaxed_in": "r²SCAN", "starting_structure": "a calculated one from the Alexandria database"}, "values": {"sites": {"Ti1": {"Vzz_1e21_V_per_m2": -2.82, "asymmetry": 0.95, "isotope": "49Ti", "quadrupole_coupling_size_MHz": 16.9, "highest_NQR_line_MHz": 3.27}, "Ti2": {"Vzz_1e21_V_per_m2": -3.97, "asymmetry": 0.24, "isotope": "49Ti", "quadrupole_coupling_size_MHz": 23.7, "highest_NQR_line_MHz": 5.05}, "Mo": {"Vzz_1e21_V_per_m2": 18.2, "asymmetry": 0.11, "isotope": "95Mo", "quadrupole_coupling_size_MHz": 9.7, "highest_NQR_line_MHz": 2.9}, "Bi": {"Vzz_1e21_V_per_m2": 17.8, "asymmetry": 0.54, "Vzz_axis": "towards a neighbouring Mo", "isotope": "209Bi", "quadrupole_coupling_size_MHz": 181, "highest_NQR_line_MHz": 29.5}}}, "ground_state": {"method": "r²SCAN", "program": "dft", "energy_above_hull_meV_per_atom": 38, "magnetic_order": "none"}, "notes_on_the_results": {"notes": ["By Löwdin's projections, Bi's p orbital along the axis of Vzz holds 1.22 electrons, and the two across it 1.28 each on average. These counts move charge from anions to cations, so they compare only between sites with like neighbours, and to about 0.03 electron. In our tests an imbalance of under 0.2 electron followed the gradient poorly.", "At Ti1, Ti2 and Mo, a coarser mesh of k-points may change the gradient by up to a quarter, or by 0.04 × 10²¹ V/m² where it is small.", "Where the asymmetry is near 1, Vzz's sign and axis say little."]}, "run_times": {"this_property": ["r²SCAN single point with electric field gradients, 2 runs (6 atoms, 800 eV cutoff): 36 s (1,920 k-points) and 65 s (3,888 k-points) on 16 vCPUs (AMD EPYC).", "r²SCAN single point (6 atoms, 864 k-points): 36 s on 4 vCPUs (AMD EPYC).", "Together these used 29 vCPU-minutes."]}}